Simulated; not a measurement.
{"formula": "Y4InSn3", "space_group": "Pmm2", "property": "relaxed structure and formation energy", "method": {"name": "r²SCAN", "program": "dft", "known_error": "On alloys and other crystals with few anions or none in our tests, it missed measured formation enthalpies by 0.05 eV per atom and volumes by 1.5% on average. Its competing phases and elements may have used any of our builds. Put on one zero, their energies agreed within 0.13 meV per atom in nine of ten, but about one magnetic run in fifty ended in another state."}, "notes": ["A learned potential took the relaxation's first steps, and DFT finished it. No distortion of lower symmetry was looked for, except any that an order of spins or orbitals brings, so the crystal may be unstable against one.", "The values with spin–orbit coupling rest on a further run, with no atom moved. All the others leave it out.", "The hull is built from a list of measured and predicted phases of these elements, in the same method. Most of those were relaxed by a learned potential and then loosely by DFT, which in a few left the potential's cell as it was.", "In our tests the cohesive energies of 22 transition metals missed by 0.4 eV per atom on average, and a compound carries its elements' errors in proportion.", "The states at the Fermi level are averaged over about 0.1 eV.", "A label such as Y1 counts that element's sites, in the structure's order.", "The formation energy is relative to hcp Y (ferromagnetic in r²SCAN, unlike the real metal; the moments lower that metal by about 40 meV per Y atom), tetragonal In and grey Sn.", "Our list of phases has no other structure of this formula, so none was compared.", "r²SCAN puts grey tin, the reference for Sn, about 0.1 eV per atom too far below white tin, the metal (against the real difference in Mehl et al., arXiv:2010.07168). So a metal's formation energy can be about 0.1 eV too high for each Sn atom, as our fit to measured intermetallics also finds, with a wide scatter. That changes its energy above the hull only where elemental Sn is a competing phase."], "values": {"formation_energy_eV_per_atom": -0.808, "energy_above_hull_meV_per_atom": 19, "cohesive_energy_eV_per_atom": 4.39, "band_gap_eV": 0.0, "states_at_fermi_level_per_eV_per_atom": 0.58, "unenhanced_sommerfeld_coefficient_mJ_per_K2_per_mol_of_atoms": 1.36, "density_g_per_cm3": 6.19, "volume_Å3_per_atom": 27.71, "magnetic_order": "none", "formation_energy_with_spin_orbit_eV_per_atom": -0.811, "band_gap_with_spin_orbit_eV": 0.0, "states_at_fermi_level_with_spin_orbit_per_eV_per_atom": 0.58, "dimensions_of_bonding": 3, "is_polar": true, "nearest_neighbours_Å": {"In–Sn": 2.94, "Sn–Sn": 3.01, "Y–Sn": 3.1, "Y–In": 3.15}, "neighbours": {"Y1": "1 In at 3.15 Å, 6 Sn (4 at 3.16 and 2 at 3.45 Å) and 2 Y at 3.77 Å", "Y2": "5 Sn (1 at 3.10 and 4 at 3.17 Å) and 2 In at 3.42 Å", "Y3": "7 Sn (5 at 3.16 and 2 at 3.45 Å) and 2 Y at 3.77 Å", "Y4": "3 Sn (1 at 3.11 and 2 at 3.41 Å) and 4 In at 3.16 Å", "In": "2 Sn at 2.94 Å and 7 Y (1 at 3.15, 4 at 3.16 and 2 at 3.42 Å)", "Sn1 and Sn3": "2 Sn at 3.01 Å and 7 Y at 3.10 to 3.45 Å", "Sn2": "2 In at 2.94 Å and 7 Y (1 at 3.16, 4 at 3.17 and 2 at 3.41 Å)"}, "lowest_mixture_of_other_formulas": [{"formula": "Y5Sn4", "space_group": "Pnma", "share_of_atoms": 0.75, "formation_energy_eV_per_atom": -0.891, "structure_is_from": "the Materials Project"}, {"formula": "YIn3", "space_group": "Pm-3m", "share_of_atoms": 0.167, "formation_energy_eV_per_atom": -0.528, "structure_is_from": "the Materials Project"}, {"formula": "YSn", "space_group": "Cmcm", "share_of_atoms": 0.083, "formation_energy_eV_per_atom": -0.853, "structure_is_by_analogy": true}], "energy_above_that_mixture_meV_per_atom": 19}, "structure": {"cell": {"a": 4.287, "b": 4.528, "c": 11.421}, "sites": [["Y", "1a", 0, 0, 0], ["Y", "1b", 0, 0.5, 0.4995], ["Y", "1c", 0.5, 0, 0.2712], ["Y", "1d", 0.5, 0.5, 0.7709], ["In", "1a", 0, 0, 0.724], ["Sn", "1b", 0, 0.5, 0.2283], ["Sn", "1c", 0.5, 0, 0.5479], ["Sn", "1d", 0.5, 0.5, 0.0436]], "relaxed_in": "r²SCAN", "before_relaxation": {"source": "a guess, made by putting other elements into a structure that a learned potential had relaxed, and scaling its cell", "space_group": "Pmm2", "cell": {"a": 4.211, "b": 4.567, "c": 11.423}, "sites": [["Y", "1a", 0, 0, 0], ["Y", "1b", 0, 0.5, 0.4983], ["Y", "1c", 0.5, 0, 0.2754], ["Y", "1d", 0.5, 0.5, 0.7768], ["In", "1a", 0, 0, 0.7172], ["Sn", "1b", 0, 0.5, 0.2229], ["Sn", "1c", 0.5, 0, 0.5572], ["Sn", "1d", 0.5, 0.5, 0.0537]]}}, "notes_on_the_results": {"notes": ["No lower state came from starting with parallel or opposed spins."]}, "run_times": {"relaxation_and_ground_state": ["The learned potential PET-MAD, first guess at the structure, which DFT may not use (8 atoms): 10 s on 4 vCPUs (AMD EPYC).", "r²SCAN single point, 11 runs (8 atoms): from 13 s (168 k-points, light settings) to 49 s (48 k-points, spin-polarised) on 4 vCPUs (AMD EPYC), summing to 6.2 min.", "r²SCAN relaxation (8 atoms, 196 k-points, 6 steps): 16 s on 16 vCPUs (AMD EPYC).", "r²SCAN single point with band energies (8 atoms, 210 k-points, bands at 186 k-points): 11 s on 16 vCPUs (AMD EPYC).", "r²SCAN single point with density of states (8 atoms, 96 k-points, 768-point k-mesh for the density of states): 13 s on 16 vCPUs (AMD EPYC).", "r²SCAN+SOC single point with density of states (8 atoms, 96 k-points, 768-point k-mesh for the density of states): 36 s on 16 vCPUs (AMD EPYC).", "Together these used 46 vCPU-minutes."]}}